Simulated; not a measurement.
{"formula": "VCo3", "space_group": "P6_3/mmc", "property": "relaxed structure and ground state", "method": {"name": "RPBE", "program": "dft", "in_general": "The crystal is relaxed with density functional theory in a plane-wave PAW code, using RPBE, a GGA functional, with spin. DFT starts from a learned potential's guess (PET-MAD or PET-OMat) where that lies near the starting structure, and from the starting structure too where the guess goes far. A few collinear magnetic orders are tried wherever a moment survives, and the relaxation keeps the starting symmetry unless such an order lowers it. All this is at 0 K, for perfectly ordered crystals, without zero-point energy, spin–orbit coupling, a Hubbard U or long-range dispersion forces."}, "values": {"volume_Å3_per_atom": 11.31, "density_g_per_cm3": 8.36, "formation_energy_eV_per_atom": -0.145, "band_gap_eV": 0.0, "magnetic_order": "ferrimagnetic", "net_spin_moment_μB_per_formula_unit": 1.84, "largest_atomic_spin_moment_μB": 1.0}, "structure": {"cell": {"a": 5.048, "c": 12.298}, "sites": [["V", "2b", 0, 0, 0.25], ["V", "4f", "1/3", "2/3", 0.089], ["Co", "6h", 0.5031, 0.0062, 0.25], ["Co", "12k", 0.1666, 0.3332, 0.5829]], "relaxed_in": "RPBE", "starting_structure": "a calculated one from the Materials Project", "before_relaxation": {"space_group": "P6_3/mmc", "cell": {"a": 4.924, "c": 12.012}, "sites": [["V", "2b", 0, 0, 0.25], ["V", "4f", "1/3", "2/3", 0.089], ["Co", "6h", 0.5047, 0.0094, 0.25], ["Co", "12k", 0.1662, 0.3324, 0.5825]]}}, "notes_on_the_results": {"notes": ["Relaxed VCo₃: space group P6_3/mmc, 24 atoms in the primitive cell, 11.31 Å³ per atom, 8.36 g/cm³", "Neighbours: V1 has 12 Co at 2.52 Å [anticuboctahedron]. V2 has 12 Co (3 at 2.47, 6 at 2.53 and 3 at 2.57 Å) [cuboctahedron]. Co1 has 4 V (2 at 2.47 and 2 at 2.52 Å) and 8 Co (2 at 2.48, 4 at 2.51 and 2 at 2.57 Å) [anticuboctahedron]. Co2 has 8 Co (4 at 2.51 and 4 at 2.52 Å) and 4 V (1 at 2.52, 2 at 2.53 and 1 at 2.57 Å) [cuboctahedron]. The shortest V–V distance is 3.52 Å.", "Formation energy: −0.145 eV per atom, from bcc V (space group Im-3m) and ferromagnetic hcp Co (space group P6_3/mmc).", "Magnetism: undecided, since the lowest states are too close to rank with confidence. One has no moments, and the results here are for another, which is ferrimagnetic, with a net moment of 1.84 μB per formula unit (μ₀M = 0.474 T). Spins are opposed in all of the Co1–V2 pairs at 2.47 Å and in none of the Co1–Co1 pairs at 2.48 Å. The moments within atomic spheres, whose radii are about 0.4 of each atom's shortest bond and so grow with it, are V1 −0.79, V2 −0.71, Co1 0.85, Co2 1.00 μB. DFT often gives a metal weak moments that the real one lacks, so these may not be real.", "This is the lowest state found from 11 collinear starts. On the structure relaxed from parallel spins, rougher runs with fewer k-points give the states these energies in meV per V or Co atom, by the share of Co1–V2 pairs that are opposed: no moments, 0; this order (all at 2.46 Å), +2.7. With each relaxed and with the full k-points, this state lies 1.1 meV per V or Co atom below the state without moments.", "Band gap (RPBE): none, so it is a metal. The density of states at the Fermi level, averaged over about 0.1 eV, is 0.89 per eV per atom. Its spin polarisation is 87%, in favour of the minority spin."]}, "run_times": {"this_calculation": ["RPBE single point, 8 runs (24 atoms): from 9 s (147 k-points, light settings) to 56 s (147 k-points, spin-polarised, light settings) on 4 vCPUs (AMD EPYC), summing to 3.8 min.", "RPBE single point, 5 runs (spin-polarised): from 18 s (24 atoms, 400 k-points) to 4.2 min (48 atoms, 98 k-points, light settings) on 16 vCPUs, summing to 6.8 min.", "RPBE relaxation, 3 runs (24 atoms, 192 k-points): from 12 s (spin-polarised, 2 steps) to 28 s (6 steps) on 16 vCPUs (AMD EPYC), summing to 66 s.", "RPBE single point, 2 runs (24 atoms, spin-polarised): 44 s (147 k-points, light settings) and 60 s (50 k-points) on 4 vCPUs.", "RPBE single point (24 atoms, 50 k-points, spin-polarised): 51 s on 16 vCPUs (AMD EPYC).", "RPBE single point with band energies (24 atoms, 400 k-points, bands at 104 k-points, spin-polarised): 40 s on 16 vCPUs (AMD EPYC).", "Together these used 2.9 vCPU-hours."]}}